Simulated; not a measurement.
{"formula": "Pt2NiAl", "space_group": "Fm-3m", "property": "magnetocrystalline anisotropy and orbital moments", "method": {"name": "r²SCAN with spin–orbit coupling, by second variation with a local stand-in for r²SCAN's exchange–correlation kernel in the spins' response", "program": "dft", "known_error": "We haven't tested its orbital moments against measurements."}, "notes": ["Orbital moments are means over a site's atoms, within atomic spheres, in second variation, and positive where parallel to the atom's spin.", "The finest k-mesh has 729 points, with 43 empty bands and a smearing of 0.1 eV.", "The remaining notes are on the crystal's structure and ground state.", "r²SCAN can give a metal moments that are too large, or that the real one lacks, and can choose the wrong order."], "structure": {"cell": {"a": 6.012}, "sites": [["Pt", "8c", 0.25, 0.25, 0.25], ["Ni", "4a", 0, 0, 0], ["Al", "4b", 0.5, 0.5, 0.5]], "relaxed_in": "r²SCAN", "starting_structure": "a calculated one from the Alexandria database"}, "values": {"anisotropy_constant_MJ_per_m3": null, "spin_magnetisation_T": 0.1, "orbital_moments_μB": {"spins along a": {"Pt": -0.005, "Ni": 0.035}}}, "ground_state": {"method": "r²SCAN", "program": "dft", "energy_above_hull_meV_per_atom": 84, "magnetic_order": "ferromagnetic"}, "notes_on_the_results": {"notes": ["Spin–orbit coupling is added to the collinear state by second variation. In r²SCAN the spin moments within atomic spheres are Ni 0.54 μB.", "The crystal and its order are cubic, so to second order in the coupling no direction is favoured. The fourth-order constant that is left isn't calculated. In a metal it is usually some hundredths of a MJ/m³, but can be much more where an atom has a large orbital moment.", "The remaining notes are on the crystal's structure and ground state.", "The crystal lies 84 meV per atom above another structure of this formula, one from Alexandria in space group P4/mmm."]}, "run_times": {"this_property": ["r²SCAN single point with force-theorem magnetic anisotropy (4 atoms, 9×9×9 k-mesh, spin-polarised): 21 s on 4 vCPUs (Intel Xeon)."]}}